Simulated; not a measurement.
{"series": "On fluorinated monoclinic ZrO₂(-111), with 18.0 F per nm², HL hands one L to one Zr atom, and leaves with one of the surface's halogen atoms", "what_changes": "the ligand L", "about": "These values are gathered from the members' own records, and the series may have further members that aren't given here. A pair of members is compared in the methods that have both. The methods disagree on it if two put it in opposite orders, each by more than any stated margin, and it's otherwise too close to tell if one is within that margin. Signs are counted likewise. A percentage is null where the mean size is within the margin. Agreement between methods doesn't show that they're right.", "quantities": [{"quantity": "the barrier from the lowest earlier minimum on the surface to the saddle, in eV", "methods_and_checks": ["A model of a step in thermal atomic layer etching. Materials and reagents are varied systematically, so this pair needn't be a known or workable etch. A star marks what is bound to the surface. Each gas is the one written molecule, though some would condense or form dimers, as those of Al and Ga do strongly. Plane-wave PAW DFT on slabs in the DFT code, with no zero-point terms. A learned potential proposed the structures, r²SCAN+rVV10 converged them, and any other method is a single point on those. This sort missed our check against the temperatures at which chlorosilanes begin to exchange Cl for F on fluoride powders, which tests only an order. Over 14 cases, the path's highest point over the free reagent in r²SCAN+rVV10 put 16 of 22 like pairs (73%) in the measured order, where the mark was 75% and chance gives 50%. No other reagent or sort of surface was tested. Si(CH₃)₄, which doesn't react, lay above SiCl₄ on 5 of the 5 fluorides that have both values, where the mark was 5 of 6. No single step's measured barrier was found. RPBE has no dispersion term, so can put a state that dispersion binds, as it does a large adsorbed molecule, far too high. The methods' agreement is therefore also counted without it. A search with twice the effort and another seed led DFT to a highest saddle or a product over 0.1 eV lower in 8 of 28 repeated cases (by up to 1.19 eV), and to another sort of outcome in 3. On bare oxides alone, it found a lower one in 4 of 7. "], "members": [{"member": "Br", "note": "F* + HBr → Br* + HF. H goes to a terminal F that isn't bonded to that Zr atom. Once the gas had left, the ligand moved to another atom. It's on the prepared surface, which can rebuild to a lower form. The path rises with no saddle."}, {"member": "Cl", "note": "F* + HCl → Cl* + HF. H goes to a terminal F that isn't bonded to that Zr atom. Once the gas had left, the ligand moved to another atom. It's on the prepared surface, which can rebuild to a lower form. No saddle was found on its path, and the barrier is unknown."}, {"member": "HCOO", "note": "F* + HCOOH → HCOO* + HF. H goes to a terminal F of the same Zr atom. In r²SCAN+rVV10 this path's own products lie 0.6 eV above the saddle. It's on the prepared surface, which can rebuild to a lower form. Its own record lists a doubt.", "r²SCAN+rVV10": 0.82, "HSE06-D3(BJ)": 0.93, "rev-vdW-DF2": 0.83, "RPBE": 1.06, "ωB97M-V": 0.89}, {"member": "I", "note": "F* + HI → I* + HF. H goes to a terminal F of the same Zr atom. It's on the prepared surface, which can rebuild to a lower form. Its own record lists a doubt.", "r²SCAN+rVV10": 0.89, "HSE06-D3(BJ)": 0.88, "rev-vdW-DF2": 0.99, "RPBE": 1.31, "ωB97M-V": 0.92}, {"member": "acac", "note": "F* + Hacac → acac* + HF. acac is acetylacetonate. H goes to a terminal F that isn't bonded to that Zr atom. In r²SCAN+rVV10 this path's own products lie 0.1 eV above the saddle. Other bonds have also changed by the path's end. It's on the prepared surface, which can rebuild to a lower form. Its own record lists a doubt. It counts from the gas bound at another site.", "r²SCAN+rVV10": 1.02, "HSE06-D3(BJ)": 1.07, "rev-vdW-DF2": 1.1, "RPBE": 1.62, "ωB97M-V": 0.98}, {"member": "hfac", "note": "F* + Hhfac → hfac* + HF. hfac is hexafluoroacetylacetonate. H goes to a terminal F of the same Zr atom. It's on the prepared surface, which can rebuild to a lower form. Its own record lists a doubt. It counts from the gas bound at another site. ", "r²SCAN+rVV10": 1.22, "HSE06-D3(BJ)": 1.2, "rev-vdW-DF2": 1.16, "RPBE": 1.26, "ωB97M-V": 1.24}], "agreement": {"margin": 0.03, "all methods but RPBE": {"on_each_member's_sign": {"agree": 4, "disagree": 0}, "on_each_pair's_order": {"agree": 5, "disagree": 1}}, "all methods": {"on_each_member's_sign": {"agree": 4, "disagree": 0}, "on_each_pair's_order": {"agree": 3, "disagree": 3}}, "HSE06-D3(BJ) against r²SCAN+rVV10": {"on_each_member's_sign": {"agree": 4, "disagree": 0}, "on_each_pair's_order": {"agree": 5, "disagree": 1}, "mean_difference": 0.0325, "mean_absolute_difference_as_percent_of_the_mean_size": 4.8, "mean_absolute_difference_in_changes_between_members_as_percent_of_their_mean_size": 33.8}, "rev-vdW-DF2 against r²SCAN+rVV10": {"on_each_member's_sign": {"agree": 4, "disagree": 0}, "on_each_pair's_order": {"agree": 6, "disagree": 0}, "mean_difference": 0.0325, "mean_absolute_difference_as_percent_of_the_mean_size": 6.3, "mean_absolute_difference_in_changes_between_members_as_percent_of_their_mean_size": 41.4}, "ωB97M-V against r²SCAN+rVV10": {"on_each_member's_sign": {"agree": 4, "disagree": 0}, "on_each_pair's_order": {"agree": 5, "disagree": 0, "too_close_to_tell": 1}, "mean_difference": 0.02, "mean_absolute_difference_as_percent_of_the_mean_size": 4.1, "mean_absolute_difference_in_changes_between_members_as_percent_of_their_mean_size": 25.6}, "RPBE against r²SCAN+rVV10": {"on_each_member's_sign": {"agree": 4, "disagree": 0}, "on_each_pair's_order": {"agree": 4, "disagree": 2}, "mean_difference": 0.325, "mean_absolute_difference_as_percent_of_the_mean_size": 32.9, "mean_absolute_difference_in_changes_between_members_as_percent_of_their_mean_size": 139.8}}}, {"quantity": "the largest rise on the whole way from the reactants to the products, any desorption included, in eV", "methods_and_checks": ["A model of a step in thermal atomic layer etching. Materials and reagents are varied systematically, so this pair needn't be a known or workable etch. A star marks what is bound to the surface. Each gas is the one written molecule, though some would condense or form dimers, as those of Al and Ga do strongly. Plane-wave PAW DFT on slabs in the DFT code, with no zero-point terms. A learned potential proposed the structures, r²SCAN+rVV10 converged them, and any other method is a single point on those. This sort missed our check against the temperatures at which chlorosilanes begin to exchange Cl for F on fluoride powders, which tests only an order. Over 14 cases, the path's highest point over the free reagent in r²SCAN+rVV10 put 16 of 22 like pairs (73%) in the measured order, where the mark was 75% and chance gives 50%. No other reagent or sort of surface was tested. Si(CH₃)₄, which doesn't react, lay above SiCl₄ on 5 of the 5 fluorides that have both values, where the mark was 5 of 6. No single step's measured barrier was found. RPBE has no dispersion term, so can put a state that dispersion binds, as it does a large adsorbed molecule, far too high. The methods' agreement is therefore also counted without it. A search with twice the effort and another seed led DFT to a highest saddle or a product over 0.1 eV lower in 8 of 28 repeated cases (by up to 1.19 eV), and to another sort of outcome in 3. On bare oxides alone, it found a lower one in 4 of 7. "], "members": [{"member": "Br", "note": "F* + HBr → Br* + HF. H goes to a terminal F that isn't bonded to that Zr atom. Once the gas had left, the ligand moved to another atom. The path was followed only to where the leaving halogen is still bonded to the surface, so a saddle may follow, and the rise may be larger. It's on the prepared surface, which can rebuild to a lower form. In r²SCAN+rVV10 it is the leaving molecule's desorption (with any later settling of the surface), after the exchange, from the most strongly bound state that a separate search found, into which no path was calculated. Along the path alone it's 0.71 eV. No saddle was found on its path. Its own record lists a doubt.", "r²SCAN+rVV10": 0.82, "HSE06-D3(BJ)": 0.73, "rev-vdW-DF2": 0.65, "RPBE": 0.74, "ωB97M-V": 0.75}, {"member": "Cl", "note": "F* + HCl → Cl* + HF. H goes to a terminal F that isn't bonded to that Zr atom. Once the gas had left, the ligand moved to another atom. It's on the prepared surface, which can rebuild to a lower form. No saddle was found on its path, and the barrier is unknown."}, {"member": "HCOO", "note": "F* + HCOOH → HCOO* + HF. H goes to a terminal F of the same Zr atom. In r²SCAN+rVV10 this path's own products lie 0.6 eV above the saddle. It's on the prepared surface, which can rebuild to a lower form. Its path ends far above the lowest product."}, {"member": "I", "note": "F* + HI → I* + HF. H goes to a terminal F of the same Zr atom. It's on the prepared surface, which can rebuild to a lower form. Its own record lists a doubt.", "r²SCAN+rVV10": 0.96, "HSE06-D3(BJ)": 0.88, "rev-vdW-DF2": 0.99, "RPBE": 1.58, "ωB97M-V": 1.0}, {"member": "acac", "note": "F* + Hacac → acac* + HF. acac is acetylacetonate. H goes to a terminal F that isn't bonded to that Zr atom. In r²SCAN+rVV10 this path's own products lie 0.1 eV above the saddle. Other bonds have also changed by the path's end. It's on the prepared surface, which can rebuild to a lower form. Its rise runs up to a product that has a lower form."}, {"member": "hfac", "note": "F* + Hhfac → hfac* + HF. hfac is hexafluoroacetylacetonate. H goes to a terminal F of the same Zr atom. It's on the prepared surface, which can rebuild to a lower form. Its own record lists a doubt. It counts from the gas bound at another site.", "r²SCAN+rVV10": 1.22, "HSE06-D3(BJ)": 1.2, "rev-vdW-DF2": 1.16, "RPBE": 1.93, "ωB97M-V": 1.24}], "agreement": {"margin": 0.03, "all methods but RPBE": {"on_each_member's_sign": {"agree": 3, "disagree": 0}, "on_each_pair's_order": {"agree": 3, "disagree": 0}}, "all methods": {"on_each_member's_sign": {"agree": 3, "disagree": 0}, "on_each_pair's_order": {"agree": 3, "disagree": 0}}, "HSE06-D3(BJ) against r²SCAN+rVV10": {"on_each_member's_sign": {"agree": 3, "disagree": 0}, "on_each_pair's_order": {"agree": 3, "disagree": 0}, "mean_difference": -0.0633, "mean_absolute_difference_as_percent_of_the_mean_size": 6.3, "mean_absolute_difference_in_changes_between_members_as_percent_of_their_mean_size": 17.5}, "rev-vdW-DF2 against r²SCAN+rVV10": {"on_each_member's_sign": {"agree": 3, "disagree": 0}, "on_each_pair's_order": {"agree": 3, "disagree": 0}, "mean_difference": -0.0667, "mean_absolute_difference_as_percent_of_the_mean_size": 8.7, "mean_absolute_difference_in_changes_between_members_as_percent_of_their_mean_size": 50.0}, "ωB97M-V against r²SCAN+rVV10": {"on_each_member's_sign": {"agree": 3, "disagree": 0}, "on_each_pair's_order": {"agree": 3, "disagree": 0}, "mean_difference": -0.00333, "mean_absolute_difference_as_percent_of_the_mean_size": 4.3, "mean_absolute_difference_in_changes_between_members_as_percent_of_their_mean_size": 27.5}, "RPBE against r²SCAN+rVV10": {"on_each_member's_sign": {"agree": 3, "disagree": 0}, "on_each_pair's_order": {"agree": 3, "disagree": 0}, "mean_difference": 0.417, "mean_absolute_difference_as_percent_of_the_mean_size": 47.0, "mean_absolute_difference_in_changes_between_members_as_percent_of_their_mean_size": 197.5}}}, {"quantity": "the saddle's energy from the gas, in eV", "methods_and_checks": ["A model of a step in thermal atomic layer etching. Materials and reagents are varied systematically, so this pair needn't be a known or workable etch. A star marks what is bound to the surface. Each gas is the one written molecule, though some would condense or form dimers, as those of Al and Ga do strongly. Plane-wave PAW DFT on slabs in the DFT code, with no zero-point terms. A learned potential proposed the structures, r²SCAN+rVV10 converged them, and any other method is a single point on those. This sort missed our check against the temperatures at which chlorosilanes begin to exchange Cl for F on fluoride powders, which tests only an order. Over 14 cases, the path's highest point over the free reagent in r²SCAN+rVV10 put 16 of 22 like pairs (73%) in the measured order, where the mark was 75% and chance gives 50%. No other reagent or sort of surface was tested. Si(CH₃)₄, which doesn't react, lay above SiCl₄ on 5 of the 5 fluorides that have both values, where the mark was 5 of 6. No single step's measured barrier was found. RPBE has no dispersion term, so can put a state that dispersion binds, as it does a large adsorbed molecule, far too high. The methods' agreement is therefore also counted without it. A search with twice the effort and another seed led DFT to a highest saddle or a product over 0.1 eV lower in 8 of 28 repeated cases (by up to 1.19 eV), and to another sort of outcome in 3. On bare oxides alone, it found a lower one in 4 of 7. "], "members": [{"member": "Br", "note": "F* + HBr → Br* + HF. H goes to a terminal F that isn't bonded to that Zr atom. Once the gas had left, the ligand moved to another atom. It's on the prepared surface, which can rebuild to a lower form. The path rises with no saddle."}, {"member": "Cl", "note": "F* + HCl → Cl* + HF. H goes to a terminal F that isn't bonded to that Zr atom. Once the gas had left, the ligand moved to another atom. It's on the prepared surface, which can rebuild to a lower form. No saddle was found on its path, and the barrier is unknown."}, {"member": "HCOO", "note": "F* + HCOOH → HCOO* + HF. H goes to a terminal F of the same Zr atom. In r²SCAN+rVV10 this path's own products lie 0.6 eV above the saddle. It's on the prepared surface, which can rebuild to a lower form. Its own record lists a doubt.", "r²SCAN+rVV10": -0.41, "HSE06-D3(BJ)": -0.3, "rev-vdW-DF2": -0.19, "RPBE": 0.85, "ωB97M-V": -0.35}, {"member": "I", "note": "F* + HI → I* + HF. H goes to a terminal F of the same Zr atom. It's on the prepared surface, which can rebuild to a lower form. Its own record lists a doubt.", "r²SCAN+rVV10": 0.5, "HSE06-D3(BJ)": 0.41, "rev-vdW-DF2": 0.71, "RPBE": 1.58, "ωB97M-V": 0.52}, {"member": "acac", "note": "F* + Hacac → acac* + HF. acac is acetylacetonate. H goes to a terminal F that isn't bonded to that Zr atom. In r²SCAN+rVV10 this path's own products lie 0.1 eV above the saddle. Other bonds have also changed by the path's end. It's on the prepared surface, which can rebuild to a lower form. Its own record lists a doubt.", "r²SCAN+rVV10": -0.29, "HSE06-D3(BJ)": -0.32, "rev-vdW-DF2": 0.02, "RPBE": 1.66, "ωB97M-V": -0.41}, {"member": "hfac", "note": "F* + Hhfac → hfac* + HF. hfac is hexafluoroacetylacetonate. H goes to a terminal F of the same Zr atom. It's on the prepared surface, which can rebuild to a lower form. Its own record lists a doubt.", "r²SCAN+rVV10": 0.3, "HSE06-D3(BJ)": 0.4, "rev-vdW-DF2": 0.55, "RPBE": 1.93, "ωB97M-V": 0.27}], "agreement": {"margin": 0.03, "all methods but RPBE": {"on_each_member's_sign": {"agree": 3, "disagree": 0, "too_close_to_tell": 1}, "on_each_pair's_order": {"agree": 4, "disagree": 1, "too_close_to_tell": 1}}, "all methods": {"on_each_member's_sign": {"agree": 2, "disagree": 2}, "on_each_pair's_order": {"agree": 3, "disagree": 3}}, "HSE06-D3(BJ) against r²SCAN+rVV10": {"on_each_member's_sign": {"agree": 4, "disagree": 0}, "on_each_pair's_order": {"agree": 4, "disagree": 0, "too_close_to_tell": 2}, "mean_difference": 0.0225, "mean_absolute_difference_as_percent_of_the_mean_size": 22.0, "mean_absolute_difference_in_changes_between_members_as_percent_of_their_mean_size": 22.0}, "rev-vdW-DF2 against r²SCAN+rVV10": {"on_each_member's_sign": {"agree": 3, "disagree": 0, "too_close_to_tell": 1}, "on_each_pair's_order": {"agree": 6, "disagree": 0}, "mean_difference": 0.247, "mean_absolute_difference_as_percent_of_the_mean_size": 66.0, "mean_absolute_difference_in_changes_between_members_as_percent_of_their_mean_size": 9.9}, "ωB97M-V against r²SCAN+rVV10": {"on_each_member's_sign": {"agree": 4, "disagree": 0}, "on_each_pair's_order": {"agree": 5, "disagree": 1}, "mean_difference": -0.0175, "mean_absolute_difference_as_percent_of_the_mean_size": 15.3, "mean_absolute_difference_in_changes_between_members_as_percent_of_their_mean_size": 17.8}, "RPBE against r²SCAN+rVV10": {"on_each_member's_sign": {"agree": 2, "disagree": 2}, "on_each_pair's_order": {"agree": 4, "disagree": 2}, "mean_difference": 1.48, "mean_absolute_difference_as_percent_of_the_mean_size": 394.7, "mean_absolute_difference_in_changes_between_members_as_percent_of_their_mean_size": 89.8}}}, {"quantity": "the adsorption energy, in eV", "methods_and_checks": ["A model of a step in thermal atomic layer etching. Materials and reagents are varied systematically, so this pair needn't be a known or workable etch. A star marks what is bound to the surface. Each gas is the one written molecule, though some would condense or form dimers, as those of Al and Ga do strongly. Plane-wave PAW DFT on slabs in the DFT code, with no zero-point terms. A learned potential proposed the structures, r²SCAN+rVV10 converged them, and any other method is a single point on those. This sort missed our check against the temperatures at which chlorosilanes begin to exchange Cl for F on fluoride powders, which tests only an order. Over 14 cases, the path's highest point over the free reagent in r²SCAN+rVV10 put 16 of 22 like pairs (73%) in the measured order, where the mark was 75% and chance gives 50%. No other reagent or sort of surface was tested. Si(CH₃)₄, which doesn't react, lay above SiCl₄ on 5 of the 5 fluorides that have both values, where the mark was 5 of 6. No single step's measured barrier was found. RPBE has no dispersion term, so can put a state that dispersion binds, as it does a large adsorbed molecule, far too high. The methods' agreement is therefore also counted without it. A search with twice the effort and another seed led DFT to a highest saddle or a product over 0.1 eV lower in 8 of 28 repeated cases (by up to 1.19 eV), and to another sort of outcome in 3. On bare oxides alone, it found a lower one in 4 of 7. "], "members": [{"member": "Br", "note": "F* + HBr → Br* + HF. Once the gas had left, the ligand moved to another atom. It's on the prepared surface, which can rebuild to a lower form. Its own record lists a doubt.", "r²SCAN+rVV10": -0.36, "HSE06-D3(BJ)": -0.4, "rev-vdW-DF2": -0.26, "RPBE": 0.26, "ωB97M-V": -0.37}, {"member": "Cl", "note": "F* + HCl → Cl* + HF. Once the gas had left, the ligand moved to another atom. It's on the prepared surface, which can rebuild to a lower form. Its own record lists a doubt.", "r²SCAN+rVV10": -0.38, "HSE06-D3(BJ)": -0.39, "rev-vdW-DF2": -0.28, "RPBE": 0.27, "ωB97M-V": -0.38}, {"member": "HCOO", "note": "F* + HCOOH → HCOO* + HF. It's on the prepared surface, which can rebuild to a lower form. Its own record lists a doubt.", "r²SCAN+rVV10": -1.23, "HSE06-D3(BJ)": -1.23, "rev-vdW-DF2": -1.02, "RPBE": -0.21, "ωB97M-V": -1.24}, {"member": "I", "note": "F* + HI → I* + HF. It's on the prepared surface, which can rebuild to a lower form. Its own record lists a doubt.", "r²SCAN+rVV10": -0.39, "HSE06-D3(BJ)": -0.48, "rev-vdW-DF2": -0.29, "RPBE": 0.28, "ωB97M-V": -0.41}, {"member": "acac", "note": "F* + Hacac → acac* + HF. acac is acetylacetonate. It's on the prepared surface, which can rebuild to a lower form. Its own record lists a doubt.", "r²SCAN+rVV10": -1.31, "HSE06-D3(BJ)": -1.39, "rev-vdW-DF2": -1.09, "RPBE": 0.04, "ωB97M-V": -1.38}, {"member": "hfac", "note": "F* + Hhfac → hfac* + HF. hfac is hexafluoroacetylacetonate. It's on the prepared surface, which can rebuild to a lower form. Its own record lists a doubt.", "r²SCAN+rVV10": -0.93, "HSE06-D3(BJ)": -0.8, "rev-vdW-DF2": -0.6, "RPBE": 0.67, "ωB97M-V": -0.97}], "agreement": {"margin": 0.03, "all methods but RPBE": {"on_each_member's_sign": {"agree": 6, "disagree": 0}, "on_each_pair's_order": {"agree": 12, "disagree": 0, "too_close_to_tell": 3}}, "all methods": {"on_each_member's_sign": {"agree": 1, "disagree": 5}, "on_each_pair's_order": {"agree": 8, "disagree": 4, "too_close_to_tell": 3}}, "HSE06-D3(BJ) against r²SCAN+rVV10": {"on_each_member's_sign": {"agree": 6, "disagree": 0}, "on_each_pair's_order": {"agree": 12, "disagree": 0, "too_close_to_tell": 3}, "mean_difference": -0.015, "mean_absolute_difference_as_percent_of_the_mean_size": 7.6, "mean_absolute_difference_in_changes_between_members_as_percent_of_their_mean_size": 17.5}, "rev-vdW-DF2 against r²SCAN+rVV10": {"on_each_member's_sign": {"agree": 6, "disagree": 0}, "on_each_pair's_order": {"agree": 12, "disagree": 0, "too_close_to_tell": 3}, "mean_difference": 0.177, "mean_absolute_difference_as_percent_of_the_mean_size": 23.0, "mean_absolute_difference_in_changes_between_members_as_percent_of_their_mean_size": 20.7}, "ωB97M-V against r²SCAN+rVV10": {"on_each_member's_sign": {"agree": 6, "disagree": 0}, "on_each_pair's_order": {"agree": 12, "disagree": 0, "too_close_to_tell": 3}, "mean_difference": -0.025, "mean_absolute_difference_as_percent_of_the_mean_size": 3.3, "mean_absolute_difference_in_changes_between_members_as_percent_of_their_mean_size": 5.7}, "RPBE against r²SCAN+rVV10": {"on_each_member's_sign": {"agree": 1, "disagree": 5}, "on_each_pair's_order": {"agree": 8, "disagree": 4, "too_close_to_tell": 3}, "mean_difference": 0.985, "mean_absolute_difference_as_percent_of_the_mean_size": 128.5, "mean_absolute_difference_in_changes_between_members_as_percent_of_their_mean_size": 93.8}}}, {"quantity": "the reaction energy, in eV", "methods_and_checks": ["A model of a step in thermal atomic layer etching. Materials and reagents are varied systematically, so this pair needn't be a known or workable etch. A star marks what is bound to the surface. Each gas is the one written molecule, though some would condense or form dimers, as those of Al and Ga do strongly. Plane-wave PAW DFT on slabs in the DFT code, with no zero-point terms. A learned potential proposed the structures, r²SCAN+rVV10 converged them, and any other method is a single point on those. This sort missed our check against the temperatures at which chlorosilanes begin to exchange Cl for F on fluoride powders, which tests only an order. Over 14 cases, the path's highest point over the free reagent in r²SCAN+rVV10 put 16 of 22 like pairs (73%) in the measured order, where the mark was 75% and chance gives 50%. No other reagent or sort of surface was tested. Si(CH₃)₄, which doesn't react, lay above SiCl₄ on 5 of the 5 fluorides that have both values, where the mark was 5 of 6. No single step's measured barrier was found. RPBE has no dispersion term, so can put a state that dispersion binds, as it does a large adsorbed molecule, far too high. The methods' agreement is therefore also counted without it. A search with twice the effort and another seed led DFT to a highest saddle or a product over 0.1 eV lower in 8 of 28 repeated cases (by up to 1.19 eV), and to another sort of outcome in 3. On bare oxides alone, it found a lower one in 4 of 7. "], "members": [{"member": "Br", "note": "F* + HBr → Br* + HF. Once the gas had left, the ligand moved to another atom. It's on the prepared surface, which can rebuild to a lower form. Its own record lists a doubt.", "r²SCAN+rVV10": 0.35, "HSE06-D3(BJ)": 0.13, "rev-vdW-DF2": 0.38, "RPBE": 0.74, "ωB97M-V": 0.29}, {"member": "Cl", "note": "F* + HCl → Cl* + HF. Once the gas had left, the ligand moved to another atom. It's on the prepared surface, which can rebuild to a lower form. Its own record lists a doubt.", "r²SCAN+rVV10": 0.39, "HSE06-D3(BJ)": 0.23, "rev-vdW-DF2": 0.39, "RPBE": 0.67, "ωB97M-V": 0.34}, {"member": "HCOO", "note": "F* + HCOOH → HCOO* + HF. It's on the prepared surface, which can rebuild to a lower form. The surface after is in the lowest form that was found with the ligand on that atom, and not the path's own. Its own record lists a doubt.", "r²SCAN+rVV10": -0.42, "rev-vdW-DF2": -0.34, "RPBE": -0.08, "HSE06-D3(BJ)": -0.33, "ωB97M-V": -0.49}, {"member": "I", "note": "F* + HI → I* + HF. It's on the prepared surface, which can rebuild to a lower form. Its own record lists a doubt.", "r²SCAN+rVV10": 0.57, "HSE06-D3(BJ)": 0.33, "rev-vdW-DF2": 0.57, "RPBE": 0.79, "ωB97M-V": 0.59}, {"member": "acac", "note": "F* + Hacac → acac* + HF. acac is acetylacetonate. It's on the prepared surface, which can rebuild to a lower form. The surface after is in the lowest form that was found with the ligand on that atom, and not the path's own. Its own record lists a doubt.", "r²SCAN+rVV10": -0.45, "rev-vdW-DF2": -0.32, "RPBE": 0.77, "HSE06-D3(BJ)": -0.55, "ωB97M-V": -0.61}, {"member": "hfac", "note": "F* + Hhfac → hfac* + HF. hfac is hexafluoroacetylacetonate. It's on the prepared surface, which can rebuild to a lower form. The surface after is in the lowest form that was found with the ligand on that atom, and not the path's own. Its own record lists a doubt.", "r²SCAN+rVV10": -0.19, "rev-vdW-DF2": 0.03, "RPBE": 1.22, "HSE06-D3(BJ)": -0.12, "ωB97M-V": -0.29}], "agreement": {"margin": 0.03, "all methods but RPBE": {"on_each_member's_sign": {"agree": 5, "disagree": 0, "too_close_to_tell": 1}, "on_each_pair's_order": {"agree": 13, "disagree": 0, "too_close_to_tell": 2}}, "all methods": {"on_each_member's_sign": {"agree": 4, "disagree": 2}, "on_each_pair's_order": {"agree": 7, "disagree": 6, "too_close_to_tell": 2}}, "HSE06-D3(BJ) against r²SCAN+rVV10": {"on_each_member's_sign": {"agree": 6, "disagree": 0}, "on_each_pair's_order": {"agree": 14, "disagree": 0, "too_close_to_tell": 1}, "mean_difference": -0.0933, "mean_absolute_difference_as_percent_of_the_mean_size": 37.1, "mean_absolute_difference_in_changes_between_members_as_percent_of_their_mean_size": 32.0}, "rev-vdW-DF2 against r²SCAN+rVV10": {"on_each_member's_sign": {"agree": 5, "disagree": 0, "too_close_to_tell": 1}, "on_each_pair's_order": {"agree": 13, "disagree": 0, "too_close_to_tell": 2}, "mean_difference": 0.0767, "mean_absolute_difference_as_percent_of_the_mean_size": 19.4, "mean_absolute_difference_in_changes_between_members_as_percent_of_their_mean_size": 19.1}, "ωB97M-V against r²SCAN+rVV10": {"on_each_member's_sign": {"agree": 6, "disagree": 0}, "on_each_pair's_order": {"agree": 14, "disagree": 0, "too_close_to_tell": 1}, "mean_difference": -0.07, "mean_absolute_difference_as_percent_of_the_mean_size": 19.4, "mean_absolute_difference_in_changes_between_members_as_percent_of_their_mean_size": 13.1}, "RPBE against r²SCAN+rVV10": {"on_each_member's_sign": {"agree": 4, "disagree": 2}, "on_each_pair's_order": {"agree": 7, "disagree": 5, "too_close_to_tell": 3}, "mean_difference": 0.643, "mean_absolute_difference_as_percent_of_the_mean_size": 162.9, "mean_absolute_difference_in_changes_between_members_as_percent_of_their_mean_size": 109.3}}}]}